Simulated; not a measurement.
{"formula": "La2IrSi", "space_group": "Amm2", "property": "Bader charges", "method": {"name": "r²SCAN, with Bader's analysis of the density", "program": "our DFT code", "known_error": "In our tests on over 100 crystals, our DFT code's and VASP's mean charges of an element differed by 0.01 e in the median, and by about 0.3 e at most, in perchlorates, where our DFT code's match a calculation with all the electrons."}, "notes": ["A Bader charge is not an oxidation state: in a salt it's usually smaller, and in an alloy it also counts how the atoms share the space.", "Our own script averages the atoms' charges, and gives any maximum of the density on a bond between two like atoms of a non-metal or metalloid to those atoms.", "Electrons between the atoms, as in an electride, count as an atom's unless the density has a maximum there.", "The values leave out spin–orbit coupling."], "values": {"mean_charges_e": {"La": 1.36, "Ir": -1.89, "Si": -0.82}, "mean_basin_volumes_Å3": {"La": 23.7, "Ir": 29.9, "Si": 23.8}}, "structure": {"cell": {"a": 4.295, "b": 4.477, "c": 10.521}, "sites": [["La", "2a", 0, 0, 0], ["La", "2b", 0.5, 0, 0.2864], ["Ir", "2a", 0, 0, 0.7077], ["Si", "2b", 0.5, 0, 0.5885]], "relaxed_in": "r²SCAN", "starting_structure": "a calculated one from the Alexandria database"}, "ground_state": {"method": "r²SCAN", "program": "our DFT code", "energy_above_hull_meV_per_atom": 66, "magnetic_order": "none"}, "run_times": {"this_property": ["Our DFT code, r²SCAN single point with Bader charges (4 atoms, 2,048 k-points): 66 s on 4 vCPUs (Intel Xeon)."]}}